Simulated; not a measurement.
{"formula": "Tl2CdGeTe4", "space_group": "I-42m", "property": "lattice thermal conductivity", "of": {"temperature_K": 600}, "method": {"name": "the phonons' Boltzmann equation with three-phonon, four-phonon and isotope scattering, and wave-like tunnelling between branches, on forces from r²SCAN+rVV10", "program": "The DFT code, phono3py 4.13 and FourPhonon 1.3, with our own scripts for the force constants", "known_error": "In our tests near 300 K, some in PBEsol, crystals that were too anharmonic for this method or had imaginary modes came out at 0.3 to 4 times the measured value."}, "notes": ["Wavevectors q are in the reciprocal axes of the conventional cell.", "The vibrations are calculated without spin–orbit coupling, which can shift them with such heavy atoms."], "caution": "Some of these results are doubtful; see the notes after them.", "structure": {"cell": {"a": 8.443, "c": 7.102}, "sites": [["Tl", "4c", 0, 0.5, 0], ["Cd", "2a", 0, 0, 0], ["Ge", "2b", 0, 0, 0.5], ["Te", "8i", 0.174, 0.174, 0.2753]], "relaxed_in": "r²SCAN+rVV10", "starting_structure": "a measured one from the Crystallography Open Database"}, "values": {"conductivity_W_per_m_K": null}, "ground_state": {"method": "r²SCAN+rVV10", "program": "dft", "energy_above_hull_meV_per_atom": 0, "magnetic_order": "none"}, "notes_on_the_results": {"notes": ["The conductivity isn't settled, since in displacements as large as thermal motion's at 600 K the cubic forces are 30.7% of the harmonic ones, and we trust force constants of the lattice at rest only up to 30%. The fitted force constants give no imaginary phonon.", "Its phonons' widths are on average 16.8% of their frequencies, counting none as over 100%, where we trust this perturbation theory only up to 8%. Without four-phonon scattering, whose calculated rates are unsure once they are so high, the mean width would be 8.5%. The solution itself came to 0.21 W/(m K), as a mean over directions. That and the figures below may be far off, and count as no values. In our tests, crystals that were too anharmonic mostly came out at 0.4 to 0.9 times their measured conductivities, but CuI at 4 times. The force constants were fitted to the forces in 140 randomly displaced supercells, with Born charges found by perturbation theory with r²SCAN.", "By direction, the solution came to 0.16 W/(m K) in the plane of a and b, and 0.31 along c.", "The heat capacity is 1.30 MJ/(m³ K). In displacements as large as classical thermal motion's, the cubic forces are 31% of the harmonic ones. The strongest bonds set that figure, which says little of a loosely held atom. Over all the modes, most of which carry little heat, the phonons' widths are on average 16.8% of their frequencies, and would be 8.5% without four-phonon scattering. Four-phonon collisions make 40% of the scattering of those that carry the heat.", "Half of the heat is carried by phonons below 29 cm⁻¹, and nine tenths below 84, in a spectrum that reaches 224 and whose widest gap runs from 163 to 211. Half is carried by free paths of over 1.1 nm, in modes that hold 2.2% of the heat capacity. Half is carried by phonons that are faster than 1.1 km/s, and half by those that live longer than 1.0 ps. These medians follow whichever modes still carry the heat, so more scattering can raise them.", "By frequency, in steps of 20 cm⁻¹ from zero, the shares of the heat are 44, 17, 14, 14, 6 and 3%, with 4% above 120. By branch, counted from the lowest at each wavevector, the first 6 carry 16, 19, 15, 2, 5 and 4%, and the other 18 together 39%.", "These are the 8 modes with the largest shares of the heat on this mesh of 1,458 wavevectors, each with its number of equivalent wavevectors, its frequency, speed and lifetime, and their joint share: branch 3 at q = (1/9, 0, 1/9), ×8, 17 cm⁻¹, 2.4 km/s, 4.9 ps, 3.7%; branch 2 at q = (1/9, 0, 1/9), ×8, 10 cm⁻¹, 1.3 km/s, 12 ps, 2.9%; branch 3 at q = (1/9, 0, 0), ×4, 10 cm⁻¹, 2.3 km/s, 8.3 ps, 2.9%; branch 2 at q = (1/9, 0, 0), ×4, 6 cm⁻¹, 1.3 km/s, 24 ps, 2.7%; branch 3 at q = (0, 0, 1/9), ×2, 15 cm⁻¹, 2.8 km/s, 7.9 ps, 2.6%; branch 1 at q = (1/9, 0, 0), ×4, 5 cm⁻¹, 1.2 km/s, 24 ps, 2.5%; branch 1 at q = (1/9, 0, 1/9), ×8, 9 cm⁻¹, 1.3 km/s, 10 ps, 2.2%; branch 2 at q = (1/9, 1/9, 1/9), ×8, 12 cm⁻¹, 1.4 km/s, 9.3 ps, 2.0%. The modes nearest Γ also stand for the longer waves that the mesh misses, so their shares, and those of the lowest frequencies, depend on the mesh. The four-phonon rates are sampled at random, so the lifetime and share of a mode that is scattered mostly that way can be far off.", "It would be 48% higher without four-phonon scattering, the same with one isotope of each element, and the same by relaxation times, which treat every collision as resisting the flow. Tunnelling between modes gives 46% of it, or 0.10 W/(m K), which is left out of the shares of the heat above. Our own correction for the longest sound waves, which phono3py's mesh samples poorly, gives 6% of the conductivity. In grains of 100 nm, whose walls scatter every phonon, it is 0.20 W/(m K), or 95% as much. That includes 0.10 W/(m K) of tunnelling, which was calculated again with the walls' scattering added to the modes' widths. Of the heat in those grains, tunnelling aside, half is carried below 32 cm⁻¹ and nine tenths below 85, and the lowest three branches carry 47%. With tunnelling, the conductivity within such a grain is 0.15 W/(m K) along a, 0.15 along b and 0.30 along c. Tunnelling isn't calculated again for the mean values without four-phonon scattering and with one isotope of each element, but is held at 0.10 W/(m K).", "By the fitted force constants, the lowest optical mode at Γ is 26 cm⁻¹, moving the atoms mostly perpendicular to c, with 82% of its kinetic energy on Tl; and the lowest mode of the waves that double the cell, at the zone-boundary point q = (0, 0, 1), is 18 cm⁻¹, moving the atoms mostly along c, with 97% of its kinetic energy on Tl. Under 40 cm⁻¹ the fit can be off by tens of cm⁻¹, and can hide a weak instability. A mode can be low because its atoms are heavy, so these shares needn't show which atom is held most loosely.", "At 600 K its phonons are strongly damped. Heat then also shifts their frequencies, which is left out, and can change the value by a third or more.", "A separate calculation of its harmonic spectrum, by frozen waves, found no imaginary mode at its own wavevectors.", "The remaining notes are on the crystal's structure and ground state.", "In r²SCAN+rVV10, a gap as narrow as this crystal's is often half the real one, or less."]}, "run_times": {"this_property": ["Drawing of randomly displaced supercells: 1 s on 4 vCPUs (AMD EPYC).", "r²SCAN+rVV10 single point, 132 runs: from 14 s (24 atoms, 9 k-points) to 2.8 min (40 atoms, 6 k-points) on 4 vCPUs, summing to 83 min.", "r²SCAN+rVV10 single point, 12 runs: from 7 s (24 atoms, 12 k-points) to 18 s (40 atoms, 9 k-points) on 16 vCPUs, summing to 2.4 min.", "r²SCAN DFPT permittivity and Born charges with their ground state (8 atoms, 192 k-points, further k-points of its own for the field's response): 3.6 min on 4 vCPUs (Intel Xeon 6975P-C).", "phono3py and FourPhonon, phonon Boltzmann transport with three-phonon scattering and randomly sampled four-phonon processes, after a fit of force constants to given forces (8 atoms, 1,458 three-phonon q-points): 3.9 min on 16 vCPUs (AMD EPYC).", "Together these used 7.4 vCPU-hours."]}}